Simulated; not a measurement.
{"formula": "Sr2ZnSnS5", "space_group": "Cmc2_1", "property": "Raman spectrum", "method": {"name": "harmonic modes at Γ, from force constants, Born charges and Raman tensors by perturbation theory in r²SCAN, with Placzek's formula for a powder's areas at 532 nm and 300 K, off resonance", "program": "The DFT code, with our own scripts for the modes, their symmetries and their areas", "known_error": "In our tests on 40 insulators, half of 110 measured Raman lines were met within 1.4%, and nine in ten within 7%; the line of largest area was the one that is measured strongest in 8 of 10 crystals (whose spectra we took from memory), and no efficiency was set against a measured one."}, "notes": ["Strongest means of largest area. Widths aren't calculated, and a narrow line may stand taller.", "Only a few kinds of bond are examined in naming a mode's motion, so it may also stretch others.", "Polar modes are given at their transverse frequencies, with only the Raman area that is scattered within about 15 cm⁻¹ of those. Their longitudinal and oblique waves scatter at other frequencies, and are left out of the lines, the total and the shares.", "Stability away from Γ wasn't calculated.", "The values leave out spin–orbit coupling."], "caution": "Some of these results are doubtful; see the notes after them.", "values": {"lines_allowed_by_symmetry": 51, "strongest_line_cm-1": 281, "strongest_line_percent_of_area": 23, "strongest_line_efficiency_1e-9_per_cm_per_sr": 1500, "total_efficiency_1e-9_per_cm_per_sr": 6600, "lines": [{"frequency_cm-1": 40, "symmetry": "A1", "area_percent_of_strongest": null, "kinetic_energy_and_motion": "Sr 48%, S 25%, Sn 19%"}, {"frequency_cm-1": 50, "symmetry": "B2", "area_percent_of_strongest": "<1", "kinetic_energy_and_motion": "Sr 86%"}, {"frequency_cm-1": 51, "symmetry": "A2", "area_percent_of_strongest": 4, "kinetic_energy_and_motion": "Sn 56%, S 22%"}, {"frequency_cm-1": 60, "symmetry": "A1", "area_percent_of_strongest": 7, "kinetic_energy_and_motion": "Sr 51%, S 20%, Sn 18%"}, {"frequency_cm-1": 68, "symmetry": "B1", "area_percent_of_strongest": "<1", "kinetic_energy_and_motion": "Sr 44%, Sn 35%, S 16%"}, {"frequency_cm-1": 70, "symmetry": "A2", "area_percent_of_strongest": 2, "kinetic_energy_and_motion": "Sr 71%, S 16%"}, {"frequency_cm-1": 71, "symmetry": "A1", "area_percent_of_strongest": 8, "kinetic_energy_and_motion": "Zn 47%, Sr 25%, S 18%"}, {"frequency_cm-1": 78, "symmetry": "B2", "area_percent_of_strongest": "<1", "kinetic_energy_and_motion": "Sn 45%, S 31%"}, {"frequency_cm-1": 86, "symmetry": "B2", "area_percent_of_strongest": 8, "kinetic_energy_and_motion": "Zn 62%, S 21%"}, {"frequency_cm-1": 87, "symmetry": "A1", "area_percent_of_strongest": 3, "kinetic_energy_and_motion": "Sr 55%, S 23%"}, {"frequency_cm-1": 89, "symmetry": "B1", "area_percent_of_strongest": "<1", "kinetic_energy_and_motion": "Zn 56%, Sn 26%, S 17%"}, {"frequency_cm-1": 92, "symmetry": "A2", "area_percent_of_strongest": "<1", "kinetic_energy_and_motion": "Sr 63%"}, {"frequency_cm-1": 93, "symmetry": "A2", "area_percent_of_strongest": 1, "kinetic_energy_and_motion": "Zn 44%, Sr 27%, S 15%"}, {"frequency_cm-1": 96, "symmetry": "B2", "area_percent_of_strongest": 4, "kinetic_energy_and_motion": "Sr 53%, S 20%"}, {"frequency_cm-1": 106, "symmetry": "B1", "area_percent_of_strongest": "<1", "kinetic_energy_and_motion": "Sr 98%"}, {"frequency_cm-1": 114, "symmetry": "A1", "area_percent_of_strongest": 8, "kinetic_energy_and_motion": "Sr 61%, Sn 20%"}, {"frequency_cm-1": 115, "symmetry": "B2", "area_percent_of_strongest": 1, "kinetic_energy_and_motion": "Sr 69%, Zn 18%"}, {"frequency_cm-1": 118, "symmetry": "B2", "area_percent_of_strongest": 1, "kinetic_energy_and_motion": "Sr 42%, Sn 25%, Zn 16%"}, {"frequency_cm-1": 125, "symmetry": "A1", "area_percent_of_strongest": 35, "kinetic_energy_and_motion": "Zn 46%, S 31%, Sn 19%"}, {"frequency_cm-1": 145, "symmetry": "A2", "area_percent_of_strongest": "<1", "kinetic_energy_and_motion": "S 95%"}, {"frequency_cm-1": 149, "symmetry": "A1", "area_percent_of_strongest": 2, "kinetic_energy_and_motion": "Sr 88%"}, {"frequency_cm-1": 155, "symmetry": "B1", "area_percent_of_strongest": "<1", "kinetic_energy_and_motion": "S 81%"}, {"frequency_cm-1": 161, "symmetry": "B2", "area_percent_of_strongest": 1, "kinetic_energy_and_motion": "Sr 63%, S 21%"}, {"frequency_cm-1": 179, "symmetry": "A2", "area_percent_of_strongest": 1, "kinetic_energy_and_motion": "S 85%"}, {"frequency_cm-1": 189, "symmetry": "A1", "area_percent_of_strongest": 4, "kinetic_energy_and_motion": "S 86%"}, {"frequency_cm-1": 190, "symmetry": "B1", "area_percent_of_strongest": 5, "kinetic_energy_and_motion": "S 97%"}, {"frequency_cm-1": 192, "symmetry": "B2", "area_percent_of_strongest": 1, "kinetic_energy_and_motion": "S 86%"}, {"frequency_cm-1": 203, "symmetry": "B1", "area_percent_of_strongest": 3, "kinetic_energy_and_motion": "S 96%"}, {"frequency_cm-1": 213, "symmetry": "A2", "area_percent_of_strongest": "<1", "kinetic_energy_and_motion": "S 91%"}, {"frequency_cm-1": 217, "symmetry": "B2", "area_percent_of_strongest": "<1", "kinetic_energy_and_motion": "S 76%"}, {"frequency_cm-1": 218, "symmetry": "B1", "area_percent_of_strongest": 1, "kinetic_energy_and_motion": "S 82%, Sr 17%"}, {"frequency_cm-1": 219, "symmetry": "A2", "area_percent_of_strongest": 1, "kinetic_energy_and_motion": "S 85%"}, {"frequency_cm-1": 221, "symmetry": "A1", "area_percent_of_strongest": "<1", "kinetic_energy_and_motion": "S 71%, Sn 18%"}, {"frequency_cm-1": 224, "symmetry": "B2", "area_percent_of_strongest": "<1", "kinetic_energy_and_motion": "S 81%"}, {"frequency_cm-1": 226, "symmetry": "A1", "area_percent_of_strongest": 4, "kinetic_energy_and_motion": "S 75%, Sn 17%"}, {"frequency_cm-1": 238, "symmetry": "B2", "area_percent_of_strongest": 3, "kinetic_energy_and_motion": "S 89%"}, {"frequency_cm-1": 241, "symmetry": "A1", "area_percent_of_strongest": 3, "kinetic_energy_and_motion": "S 68%, Sn 26%"}, {"frequency_cm-1": 252, "symmetry": "A1", "area_percent_of_strongest": 15, "kinetic_energy_and_motion": "S 88%"}, {"frequency_cm-1": 252, "symmetry": "B2", "area_percent_of_strongest": 5, "kinetic_energy_and_motion": "S 92%"}, {"frequency_cm-1": 261, "symmetry": "A1", "area_percent_of_strongest": 7, "kinetic_energy_and_motion": "S 94%"}, {"frequency_cm-1": 274, "symmetry": "A1", "area_percent_of_strongest": 26, "kinetic_energy_and_motion": "S 88%"}, {"frequency_cm-1": 275, "symmetry": "B2", "area_percent_of_strongest": 15, "kinetic_energy_and_motion": "S 96%"}, {"frequency_cm-1": 281, "symmetry": "A1", "area_percent_of_strongest": 100, "kinetic_energy_and_motion": "S 92%"}, {"frequency_cm-1": 284, "symmetry": "A2", "area_percent_of_strongest": "<1", "kinetic_energy_and_motion": "S 80%, Zn 20%; stretches Zn–S"}, {"frequency_cm-1": 284, "symmetry": "B1", "area_percent_of_strongest": 16, "kinetic_energy_and_motion": "S 79%, Zn 20%; stretches Zn–S"}, {"frequency_cm-1": 285, "symmetry": "B2", "area_percent_of_strongest": 7, "kinetic_energy_and_motion": "S 93%"}, {"frequency_cm-1": 293, "symmetry": "B2", "area_percent_of_strongest": 8, "kinetic_energy_and_motion": "S 71%, Sn 25%"}, {"frequency_cm-1": 300, "symmetry": "A1", "area_percent_of_strongest": 95, "kinetic_energy_and_motion": "S 91%"}, {"frequency_cm-1": 301, "symmetry": "B2", "area_percent_of_strongest": 22, "kinetic_energy_and_motion": "S 88%"}, {"frequency_cm-1": 336, "symmetry": "A1", "area_percent_of_strongest": 7, "kinetic_energy_and_motion": "S 74%, Zn 25%; stretches Zn–S"}, {"frequency_cm-1": 351, "symmetry": "B2", "area_percent_of_strongest": "<1", "kinetic_energy_and_motion": "S 70%, Zn 29%; stretches Zn–S"}], "optical_modes_by_where_symmetry_allows_them": {"Raman": "9A2", "Raman and infrared": "17A1 + 8B1 + 17B2"}, "mean_electronic_permittivity": 5.88}, "structure": {"cell": {"a": 3.918, "b": 17.262, "c": 12.41}, "sites": [["Sr", "4a", 0, 0.1022, 0], ["Sr", "4a", 0, 0.1266, 0.3679], ["Zn", "4a", 0, 0.4403, 0.2404], ["Sn", "4a", 0, 0.215, 0.6543], ["S", "4a", 0, 0.0655, 0.6369], ["S", "4a", 0, 0.278, 0.0125], ["S", "4a", 0, 0.3017, 0.2956], ["S", "4a", 0, 0.3582, 0.6772], ["S", "4a", 0, 0.4983, 0.9002]], "relaxed_in": "r²SCAN", "starting_structure": "a calculated one from the Alexandria database"}, "ground_state": {"method": "r²SCAN", "program": "dft", "energy_above_hull_meV_per_atom": 44, "magnetic_order": "none"}, "notes_on_the_results": {"notes": ["Its lines under 50 cm⁻¹ aren't counted among the strongest, in the shares or in the efficiencies. They lie close to the laser's own line, and their areas go nearly as the inverse square of an unsure frequency. As calculated, and in percent of the strongest line above 50 cm⁻¹, the area is 7 at 40 cm⁻¹.", "The line at 300 cm⁻¹ is 95% as strong as the strongest, so a small error could make them change places.", "In the vibration at 281 cm⁻¹, with the largest move of an atom taken as 0.1 Å, the first-order changes of length include −0.02 to +0.08 Å for Zn–S (2.25 to 2.49 Å long, and changing most at 2.49), −0.06 to +0.10 Å for Sn–S (2.49 to 2.64 Å long, and changing most at 2.59) and −0.09 to +0.02 Å for Sr–S (2.93 to 3.50 Å long, and changing most at 3.36).", "For the three strongest lines above 50 cm⁻¹, the sites with at least 15% of the kinetic energy are: S3 (33%), S1 (30%) and S2 (22%) in the A1 line at 281 cm⁻¹; S4 (73%) in the A1 line at 300 cm⁻¹; Zn (46%) and Sn (19%) in the A1 line at 125 cm⁻¹. An element's sites are numbered in the structure's order.", "With a least direct gap of only 0.96 eV in r²SCAN, the Raman strengths are rough, and in our test a gap of 1.2 eV gave ZnO the wrong strongest line. They grow fast as a gap narrows, so any error in the gap shows in them, and a laser of 2.33 eV that is near the real gap, or above it, gives other strengths, by resonance.", "The remaining notes are on the crystal's structure and ground state.", "At its size, the gap in r²SCAN is typically 20 to 40% too narrow, by our tests, and can be under half the real one."]}, "run_times": {"this_property": ["r²SCAN DFPT Γ-point phonons, permittivity and Born charges with their ground state (18 atoms, 81 k-points, further k-points of its own for the field's response): 5.8 min on 16 vCPUs (Intel Xeon).", "r²SCAN DFPT Raman tensors and χ⁽²⁾ with their ground state (18 atoms, 24 k-points, 192-point k-mesh for the density and further k-points of its own for the field's response): 11 min on 16 vCPUs (Intel Xeon).", "Together these used 4.6 vCPU-hours."]}}